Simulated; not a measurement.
{"formula": "Be2Sn2As3P", "space_group": "C2", "property": "surface energy and band edges", "of": {"face": "(0 0 1)", "termination": "half a plane of P, with Be at 0.60 Å beneath it as cut"}, "method": {"name": "r²SCAN on a slab, with HSE06 for the band edges that are marked so", "program": "dft", "known_error": "In our tests on ten faces, ionisation energies were on average 0.4 eV off in HSE06 and 0.8 in r²SCAN, and up to 1.1 and 1.7 too low (MgO), and seven faces' affinities 0.3 and 0.4 eV off on average, and up to 0.9 and 1.2; the surface energy is untested."}, "notes": ["The band edges are the crystal's own, and leave out the face's states in the gap.", "The cut leaves half of one plane on each side, and a face that ends in a whole plane can have very different values.", "The cut breaks 5.8 Be–As (2.28 Å), 2.9 Be–P (2.19 Å) and 2.9 Sn–P (2.54 Å) bonds per nm², for the two new faces together.", "The slab is bare and stoichiometric. A learned potential (PET-OMat) chose its cut and starting positions, from which r²SCAN relaxed it, with its middle held. A reconstruction may have been missed.", "The values leave out spin–orbit coupling."], "caution": "Some of these results are doubtful; see the notes after them.", "values": {"surface_energy_J_per_m2": 0.98, "ionisation_energy_eV": 4.89, "electron_affinity_eV": 3.9, "ionisation_energy_hse06_eV": 5.06, "electron_affinity_hse06_eV": 3.7, "gap_at_face_eV": 0.76, "empty_surface_states_below_conduction_bottom_eV": 0.23, "tensile_surface_stress_averaged_over_directions_N_per_m": 0.7, "outer_atoms_move_out_from_slab_middle_A": {"P": 0.0}}, "structure": {"cell": {"a": 12.473, "b": 5.562, "c": 5.561, "beta": 116.28}, "sites": [["Be", "4c", 0.1214, 0, 0.3804], ["Sn", "4c", 0.1241, 0.4876, 0.87], ["As", "2a", 0, 0.7955, 0], ["As", "4c", 0.2499, 0.7439, 0.6952], ["P", "2b", 0, 0.1954, 0.5]], "relaxed_in": "r²SCAN", "starting_structure": "a calculated one from the Open Quantum Materials Database", "slab": {"atoms": 80, "thickness_A": 24.9, "surface_cell": {"a": 5.56, "b": 12.47, "gamma": 90.0}}}, "ground_state": {"method": "r²SCAN", "program": "dft", "energy_above_hull_meV_per_atom": 3, "magnetic_order": "none"}, "notes_on_the_results": {"notes": ["Relaxing forms new As–P bonds of 2.41 Å.", "It moves P atoms by up to 1.2 Å, so the values are of a face that has rearranged, and may no longer end as it was cut.", "Another cut of this face gives 1.17 J/m², as the mean of its two sides.", "Another cut of this face gives 1.05 J/m².", "The remaining notes are on the crystal's structure and ground state.", "At its size, the gap in r²SCAN is typically 20 to 40% too narrow, by our tests, and can be under half the real one."]}, "run_times": {"this_property": ["The learned potential PET-OMat, first guess at the structure, which DFT may not use (8 atoms): 14 s on 4 vCPUs (AMD EPYC).", "The learned potential PET-OMat, screening and relaxations of candidate slabs, 4 runs (at most 128 atoms): from 44 s (1 face) to 4.0 min (15 faces) on 16 vCPUs (Intel Xeon), summing to 6.7 min.", "r²SCAN single point, 29 runs: from 13 s (24 atoms, 12 k-points, cell with vacuum) to 2.4 min (40 atoms, 80 k-points, cell with vacuum) on 16 vCPUs (AMD EPYC), summing to 28 min.", "r²SCAN single point, 5 runs: from 28 s (8 atoms, 225 k-points) to 39 s (24 atoms, 9 k-points, cell with vacuum) on 4 vCPUs (AMD EPYC), summing to 2.7 min.", "r²SCAN relaxation in a fixed cell, 13 runs (cell with vacuum): from 37 s (24 atoms, 16 k-points, 4 steps) to 2.2 min (40 atoms, 42 k-points, 7 steps) on 16 vCPUs (AMD EPYC), summing to 15 min.", "r²SCAN single point with band energies, 5 runs (cell with vacuum): from 73 s (40 atoms, 25 k-points, bands at 20 k-points) to 3.5 min (80 atoms, 18 k-points, bands at 18 k-points) on 16 vCPUs (AMD EPYC), summing to 12 min.", "r²SCAN single point with band energies, 2 runs (8 atoms, bands at 1 k-point): 13 s (135 k-points) and 16 s (5×5×5 k-mesh) on 4 vCPUs (AMD EPYC).", "HSE06 single point with band energies (8 atoms, 5×5×5 k-mesh, bands at 3 k-points): 44 s on 16 vCPUs (AMD EPYC).", "HSE06 single point, 6 runs (cell with vacuum): from 4.1 min (24 atoms, 9 k-points) to 2.3 h (48 atoms, 6 k-points) on 16 vCPUs (AMD EPYC), summing to 6.4 h.", "Together these used 119 vCPU-hours.", "These runs were for 7 cuts of its faces together."]}}